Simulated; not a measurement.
{"formula": "Rb2LiCuH4", "space_group": "Fddd", "property": "band gap", "method": {"name": "HSE06, without phonons or spin–orbit coupling, but for the values that name the coupling", "program": "dft", "known_error": "In our tests on 80 compounds of Cu or Ag, HSE06 missed the measured gap by 0.35 eV on average, and was usually too narrow."}, "notes": ["HSE06's band edges were sought on its k-mesh, at points where the ground state's bands lie at or near their edges, and where its own levels pointed to a narrower gap. So a place that symmetry doesn't fix is usually taken from those bands, and is only rough.", "Coordinates of k are in the reciprocal axes of the conventional cell."], "values": {"band_gap_eV": 3.18, "gap_type": "direct", "valence_top_at": "near k = (0.49, 0, 0)", "conduction_bottom_at": "near k = (0.49, 0, 0)", "least_direct_gap_eV": 3.18, "band_gap_with_spin_orbit_eV": 3.17}, "structure": {"origin_choice": 2, "cell": {"a": 4.706, "b": 11.464, "c": 20.906}, "sites": [["Rb", "16g", 0.125, 0.125, 0.2978], ["Li", "8a", 0.125, 0.125, 0.125], ["Cu", "8b", 0.125, 0.125, 0.625], ["H", "32h", 0.0933, 0.2924, 0.8325]], "relaxed_in": "r²SCAN", "starting_structure": "a calculated one from the Alexandria database"}, "ground_state": {"method": "r²SCAN", "program": "dft", "energy_above_hull_meV_per_atom": 0, "band_gap_eV": 2.45, "magnetic_order": "none"}, "notes_on_the_results": {"notes": ["The gap with spin–orbit coupling is HSE06's, less the 0.01 eV that the coupling takes from the gap in r²SCAN on this structure."]}, "run_times": {"this_property": ["HSE06 single point with band energies (16 atoms, 40 k-points, bands at 2 k-points): 14 s on 16 vCPUs (AMD EPYC).", "r²SCAN+SOC single point with band energies (16 atoms, 48 k-points, with a search for the band edges over many further k-points): 10 s on 16 vCPUs (AMD EPYC).", "Together these used 6.4 vCPU-minutes.", "Of these, the runs added for a study of the band edges with spin–orbit coupling (methods run: r²SCAN+SOC) used 2.7 vCPU-minutes.", "A calculation may also rest on runs that weren't added for it."]}}